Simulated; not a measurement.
{"title": "Selective deposition: H₂ [hydrogen] on what MoCp₂H₂ [bis(cyclopentadienyl)dihydridomolybdenum] leaves on Cu₂O(100) with 5.6 bridging OH per nm² (a model of copper's native oxide)", "notation": "A star marks what is bound to the surface. Cp is cyclopentadienyl. Where an atom is called the face's, it may be the fragment's.", "series": [{"series": "Selective deposition: H₂ [hydrogen] on what MoCp₂H₂ [bis(cyclopentadienyl)dihydridomolybdenum] leaves on each surface", "what_changes": "the surface"}, {"series": "Selective deposition: H₂ [hydrogen] on what each precursor leaves on Cu₂O(100) with 5.6 bridging OH per nm² (a model of copper's native oxide)", "what_changes": "the precursor"}, {"series": "Selective deposition: each co-reactant on what MoCp₂H₂ [bis(cyclopentadienyl)dihydridomolybdenum] leaves on Cu₂O(100) with 5.6 bridging OH per nm² (a model of copper's native oxide)", "what_changes": "the co-reactant"}], "method": {"slab": "The slab was cut from the bulk crystal, with 4 planes of Cu, and an H on each outer O of both sides, so that every Cu is Cu(I) with two bonds. The whole slab was relaxed, and its lower half then held. Three anneals of 1.5 ps from 550 K in r²SCAN+rVV10 found no lower form. It carries the product of the fastest first reaction that was found, MoCp₂H₂ → MoH(C₅H₅)₂* + H*. For this record DFT relaxed all but the 56 held atoms of the slab's 143 (Cu₆₄MoC₁₀H₂₈O₄₀), in a periodic cell of 11.96 by 11.96 Å at 90° (1.43 nm²) that is 30 Å high.", "dft": "Plane-wave PAW DFT, with a cutoff of 540 eV (around which the plane waves fade out), the Γ point alone, Gaussian smearing of 0.01 eV and a dipole correction. Each gas is one molecule in a box, at the same cutoff. Structures were converged on r²SCAN+rVV10's own forces, to 0.03 eV/Å unless a doubt says otherwise, by our optimiser, in which a learned potential only chooses the next point. Each energy is then a single point with a search for lower electronic states, magnetic ones included. The values in HSE06-D3(BJ), optB88-vdW and rev-vdW-DF2 are such single points on r²SCAN+rVV10's structures, and not those methods' own minima or saddles. ωB97M-V was run only where r²SCAN+rVV10 gives the slab a gap of over 1.2 eV in all the states concerned.", "search_for_poses": "The bound state is the lowest unreacted one that the searches for reactions met, so only places near the reacting sites were tried.", "search_for_reactions": "The sorts of reaction were chosen by rule, from the molecule's groups and the face's sites. Each was searched with the potential PET-MAD (PET-MAD-S 1.6, learned from r²SCAN without spin), with D3(BJ) added, from many docked starts at a few sites of each kind, by climbing from half-made bonds and by driving them. A second search with a learned potential proposed further paths. DFT followed the likeliest paths of the likeliest sorts, going by their tops and by how firmly their products are held. A product is its own path's, and a lower one may lie at another site. A saddle has a negative curvature in DFT, and was followed down on both sides. No barrier was searched for between the gas, the bound state and a path's own start. A lower path, or another reaction altogether, may exist.", "warnings": "The optimiser's points go through the program's interface for dynamics, which can warn of a trajectory's energy whenever the search jumps to an unrelated structure. A real change of electronic state at a given structure shows against its single point, and is then listed as a doubt.", "states": "All of these are r²SCAN+rVV10's, unless a key names another method. An atom's number is its place in the cell, and a bonded neighbour is any atom within about 1.3 times the sum of the covalent radii, which at a saddle can be a mere contact. Energies count from the surface before the step, with any arriving gas far away. An imaginary wavenumber is from DFT's curvature along a direction that the optimiser's model gave, so its size is a lower limit. A slab's gap and edges are those of the whole thin slab at its k-points, surface states and underside included, so they aren't the material's own. Where a molecule has no bound empty level, its LUMO is a state of its box. The dipole is the whole cell's, and is positive where its positive end is on top. Lists of vibrations hold the other atoms still, and so can give a smaller imaginary one. Positions are those of the molecule and the atoms that hold it, with the vacuum along +z."}, "known_errors": ["This method's transition states missed our check against measurements: r²SCAN+rVV10 put 18 of 19, mostly of small molecules on silicon and metals, lower against the gas than experiments do, and was off by 0.38 eV on average (76% of their mean size, or 3.7 decades in a rate at 250 °C), and rev-vdW-DF2 by 0.30 eV (59%). A second check judged r²SCAN+rVV10's mean errors by pass marks that we fixed beforehand. Its measurements are mostly of small molecules, and its desorptions mostly of weakly bound ones, near 200 K. The 55 free-energy barriers to desorption from metals were 22% off, mostly too high, which passes, but is no better than guessing one value for all (rev-vdW-DF2 was 30% off, mostly too low, and misses). Without Au and Ag r²SCAN+rVV10's error is 32%, which would miss. The 31 on bare oxides and graphite were 18% off, which passes (rev-vdW-DF2 was 29% off, and misses). The 20 prefactors of desorption were 1.5 decades off, mostly too high, which only just passes, but is no better than guessing one value for all. The 16 free-energy barriers to a first reaction on metals were 26% off, mostly too low, which misses (rev-vdW-DF2 was 26% off, mostly too low, and misses). The 14 free-energy barriers to a layer's decomposition on metals were 51% off, mostly too high, which misses, and is no better than guessing one value for all (rev-vdW-DF2 was 50% off, and misses). The worst was four times too high, in a perfect layer that left its fragments no free site, and 3 more layers gave no value. The 10 chances that a precursor reacts at a collision were 4.2 decades off, too high in 8, which misses, and is no better than guessing one value for all (rev-vdW-DF2 was 4.0 decades off, too high in 8, and misses). About half of those references are our estimates from the dose that saturates a face, whereas the calculation is for its best site. The 12 chances that H₂ or CH₄ reacts at a collision with a metal were 1.6 decades off, too high in 12, which passes (rev-vdW-DF2 was 1.0 decades off, too high in 10, and passes). The 43 full layers' densities were 27% off, which misses. On metals the outcome was right for 42 of 43 molecules that react on heating, and 18 of 27 that leave whole, which misses. Another 5 of its slowest cases hadn't ended. No rate was checked for a precursor of Mo, Ru or Hf, on a native oxide, or for any precursor on a layer.", "In r²SCAN+rVV10, 39 bound states moved by 0.02 eV on average (1% of the binding), and by 0.2 eV at most. The tops of 34 fastest reactions moved by 0.11 eV (11% of the barrier): four were lower by 0.1 to 0.5 eV, and three were higher, the worst by 0.8 and 1.2 eV. Once a slower reaction's top fell by 0.5 eV, which made it the fastest. Both searches share their potentials and their rules for sites, so they can miss the same path.", "Outside the rates, energies are electronic ones, extrapolated to no smearing, with no zero-point, thermal or entropy terms and no spin–orbit coupling. They hold for this slab and coverage, and the slab's size wasn't varied for this case.", "The face is one ideal slab, without steps, defects or impurities other than any that its description names, and it carries one such molecule in each cell.", "These are calculated steps on ideal slabs, and no forecast of whether or where a film grows, even where the methods agree. A rule that we built on such steps called 22 of 50 published cases of selective deposition rightly (44%), where always saying “no selectivity” gets 25."], "doubts": ["A real native oxide is disordered, can have Cu(II) at its top, and has the metal beneath it. This slab has none of those, and no Cu that lacks a bond."], "binding": {"value": {"quantity": "adsorption energy, which is negative where it binds. With its sign turned it's the barrier to desorption, if none lies in the way of adsorption", "eV": {"r²SCAN+rVV10": -0.09, "HSE06-D3(BJ)": -0.12, "optB88-vdW": -0.11, "rev-vdW-DF2": -0.08}, "agreement": "The slab's 4 methods with dispersion agree on the sign, and span 0.04 eV, about a value near zero."}, "held_by": "no bond or hydrogen bond, going by distances", "shortest_distances_Å": {"its H to the face's O": 2.62}, "states": {"the surface alone": {"bonded_neighbours_Å": {"Cu92": "O79 1.84, O100 1.86, Cu84 2.81", "O103": "H119 0.97, Cu87 1.85, Cu95 1.85"}, "bader_charges_e": {"Cu92": 0.57, "O103": -1.16}, "gap_eV": {"r²SCAN+rVV10": 1.16, "HSE06-D3(BJ)": 2.36}, "band_edges_from_the_vacuum_eV": {"r²SCAN+rVV10": {"highest_filled": -3.43, "lowest_empty": -2.27}, "HSE06-D3(BJ)": {"highest_filled": -4.11, "lowest_empty": -1.74}}, "dipole_e_Å": 0.59}, "the free molecule": {"bonded_neighbours_Å": {"H144": "H145 0.74"}, "bader_charges_e": {"H144": 0.0}, "homo_lumo_gap_eV": {"r²SCAN+rVV10": 10.91, "HSE06-D3(BJ)": 11.49}}, "the bound molecule": {"bonded_neighbours_Å": {"Cu92": "O79 1.84, O100 1.86, Cu84 2.82", "O103": "H119 0.97, Cu87 1.85, Cu95 1.86", "H144": "H145 0.75"}, "bader_charges_e": {"Cu92": 0.58, "O103": -1.16, "H144": 0.03, "sum over the atoms from the gas": -0.01}, "gap_eV": {"r²SCAN+rVV10": 1.16, "HSE06-D3(BJ)": 2.37}, "dipole_e_Å": 0.58}}, "vibrations": {"method": "r²SCAN+rVV10, harmonic, with imaginary wavenumbers written as negative", "moving_atoms": "H2", "zero_point_energy_less_the_reactants_eV": 0.04, "wavenumbers_per_cm": [4336, 297, 238, 148, 99, 29]}, "positions_Å": "O79 6.00 -0.01 12.89; Cu84 6.01 4.39 13.86; Cu87 8.99 1.42 13.86; Cu92 5.95 1.58 13.81; Cu95 9.01 -1.41 13.86; O100 5.90 2.97 15.05; O103 9.01 0.01 15.06; H119 9.86 0.03 15.52; H144 6.83 0.21 16.49; H145 6.35 0.34 17.04"}, "reactions": [{"sort": "transfer of its hydrogen to the fragment's C₅H₅", "equation": "MoH(C₅H₅)₂* + H₂ → MoH₂(C₅H₅)* + CpH", "reacting_bonds": {"where_the_path's_search_began": "at the grafted Mo, with the molecule's hydrogen going straight to the C₅H₅", "bonds_to_form": ["H145–C133", "Mo121–H144"], "bonds_to_break": ["H144–H145"], "bonds_free_to_break_or_stay": ["Mo121–C132", "Mo121–C133", "Mo121–C134", "Mo121–C135", "Mo121–C136"]}, "outcome": "Two saddles were found on the path.", "values": [{"quantity": "barrier, from the bound molecule to the highest saddle", "eV": {"r²SCAN+rVV10": 2.04, "HSE06-D3(BJ)": 2.1, "optB88-vdW": 2.04, "rev-vdW-DF2": 1.99}, "agreement": "The slab's 4 methods with dispersion span 0.11 eV, or 5% of r²SCAN+rVV10's value."}, {"quantity": "energy of the highest saddle, from the reactants apart", "eV": {"r²SCAN+rVV10": 1.94, "HSE06-D3(BJ)": 1.98, "optB88-vdW": 1.93, "rev-vdW-DF2": 1.9}, "agreement": "The slab's 4 methods with dispersion agree on the sign, and span 0.08 eV, or 4% of r²SCAN+rVV10's value."}, {"quantity": "reaction energy with all the products on the surface, from the reactants apart", "eV": {"r²SCAN+rVV10": 0.53, "HSE06-D3(BJ)": 0.55, "optB88-vdW": 0.53, "rev-vdW-DF2": 0.51}, "agreement": "The slab's 4 methods with dispersion agree on the sign, and span 0.04 eV, or 8% of r²SCAN+rVV10's value."}, {"quantity": "reaction energy with the by-product in the gas, from the reactants apart", "eV": {"r²SCAN+rVV10": 1.69, "HSE06-D3(BJ)": 1.5, "optB88-vdW": 1.59, "rev-vdW-DF2": 1.56}, "agreement": "The slab's 4 methods with dispersion agree on the sign, and span 0.19 eV, or 11% of r²SCAN+rVV10's value."}, {"quantity": "desorption energy of the by-product, which includes the surface's relaxation afterwards, with no barrier searched for", "eV": {"r²SCAN+rVV10": 1.16, "HSE06-D3(BJ)": 0.96, "optB88-vdW": 1.06, "rev-vdW-DF2": 1.05}, "agreement": "The slab's 4 methods with dispersion agree on the sign, and span 0.20 eV, or 17% of r²SCAN+rVV10's value."}], "states": [{"state": "the path's start", "is": "a minimum", "energy_eV": -0.09, "lengths_Å": {"H145–C133": 6.66, "Mo121–H144": 5.6, "H144–H145": 0.75, "Mo121–C132": 2.39, "Mo121–C133": 2.34, "Mo121–C134": 2.25, "Mo121–C135": 2.24, "Mo121–C136": 2.32}, "bonded_neighbours_Å": {"Mo121": "H143 1.68, O97 2.10, 10 C at 2.24 to 2.40", "C132": "H137 1.08, C133 1.41, C136 1.41, Mo121 2.39", "C133": "H138 1.08, C132 1.41, C134 1.43, Mo121 2.34", "C134": "H139 1.08, C133 1.43, C135 1.43, Mo121 2.25", "C135": "H140 1.08, C134 1.43, C136 1.44, Mo121 2.24", "C136": "H141 1.08, C132 1.41, C135 1.44, Mo121 2.32", "H144": "H145 0.75", "H145": "H144 0.75"}, "bader_charges_e": {"Mo121": 1.55, "C132": -0.08, "C133": -0.11, "C134": -0.15, "C135": -0.15, "C136": -0.16, "H144": 0.03, "H145": -0.04, "sum over the atoms from the gas": -0.01}, "gap_eV": {"r²SCAN+rVV10": 1.16, "HSE06-D3(BJ)": 2.37}, "dipole_e_Å": 0.58}, {"state": "saddle 1", "is": "a saddle", "energy_eV": 1.39, "lengths_Å": {"H145–C133": 3.16, "Mo121–H144": 2.1, "H144–H145": 0.78, "Mo121–C132": 2.99, "Mo121–C133": 2.35, "Mo121–C134": 2.26, "Mo121–C135": 2.7, "Mo121–C136": 3.19}, "angles_deg": {"H144–H145–C133": 94, "Mo121–C133–H145": 41, "H145–H144–Mo121": 79, "C132–Mo121–H144": 68, "C133–Mo121–H144": 96, "C134–Mo121–H144": 110, "C135–Mo121–H144": 83, "C136–Mo121–H144": 63}, "imaginary_wavenumber_per_cm": 152, "bonded_neighbours_Å": {"Mo121": "H143 1.66, H145 2.09, H144 2.10, O97 2.05, C122 2.20, C126 2.24, C134 2.26, C123 2.28, C133 2.35, C125 2.40, C124 2.44", "C132": "H137 1.08, C136 1.38, C133 1.44", "C133": "H138 1.08, C134 1.43, C132 1.44, Mo121 2.35", "C134": "H139 1.08, C135 1.42, C133 1.43, Mo121 2.26", "C135": "H140 1.08, C134 1.42, C136 1.43", "C136": "H141 1.08, C132 1.38, C135 1.43", "H144": "H145 0.78, Mo121 2.10", "H145": "H144 0.78, Mo121 2.09"}, "bader_charges_e": {"Mo121": 1.57, "C132": -0.07, "C133": -0.19, "C134": -0.16, "C135": -0.11, "C136": -0.05, "H144": -0.03, "H145": -0.02}, "gap_eV": {"r²SCAN+rVV10": 1.16, "HSE06-D3(BJ)": 2.35}, "dipole_e_Å": 0.44}, {"state": "intermediate 1", "is": "a minimum", "energy_eV": 1.32, "lengths_Å": {"H145–C133": 2.71, "Mo121–H144": 1.9, "H144–H145": 0.83, "Mo121–C132": 3.17, "Mo121–C133": 2.38, "Mo121–C134": 2.32, "Mo121–C135": 3.07, "Mo121–C136": 3.54}, "other_bonds_since_the_reactants": "Mo121–H145 formed"}, {"state": "saddle 2", "is": "a saddle", "energy_eV": 1.94, "lengths_Å": {"H145–C133": 1.46, "Mo121–H144": 1.75, "H144–H145": 1.15, "Mo121–C132": 3.39, "Mo121–C133": 2.51, "Mo121–C134": 2.17, "Mo121–C135": 2.49, "Mo121–C136": 3.32}, "angles_deg": {"H144–H145–C133": 158, "Mo121–C133–H145": 46, "H145–H144–Mo121": 75, "C132–Mo121–H144": 55, "C133–Mo121–H144": 71, "C134–Mo121–H144": 99, "C135–Mo121–H144": 82, "C136–Mo121–H144": 59}, "imaginary_wavenumber_per_cm": 965, "bonded_neighbours_Å": {"Mo121": "H143 1.68, H144 1.75, H145 1.83, O97 2.06, 8 C at 2.17 to 2.51", "C132": "H137 1.08, C136 1.36, C133 1.48", "C133": "H138 1.08, C134 1.47, C132 1.48, Mo121 2.51", "C134": "H139 1.08, C135 1.43, C133 1.47, Mo121 2.17", "C135": "H140 1.08, C134 1.43, C136 1.46, Mo121 2.49", "C136": "H141 1.08, C132 1.36, C135 1.46", "H144": "Mo121 1.75", "H145": "Mo121 1.83"}, "bader_charges_e": {"Mo121": 1.61, "C132": -0.05, "C133": -0.14, "C134": -0.18, "C135": -0.14, "C136": -0.04, "H144": -0.24, "H145": 0.05}, "gap_eV": {"r²SCAN+rVV10": 1.16, "HSE06-D3(BJ)": 2.39}, "dipole_e_Å": 0.48}, {"state": "the path's end", "is": "a minimum", "energy_eV": 0.53, "lengths_Å": {"H145–C133": 1.09, "Mo121–H144": 1.69, "H144–H145": 4.62, "Mo121–C132": 2.45, "Mo121–C133": 2.93, "Mo121–C134": 2.29, "Mo121–C135": 2.21, "Mo121–C136": 2.32}, "bonded_neighbours_Å": {"Mo121": "H144 1.69, H143 1.69, O97 2.10, 9 C at 2.21 to 2.45", "C132": "H137 1.08, C136 1.40, C133 1.51, Mo121 2.45", "C133": "H145 1.09, H138 1.10, C132 1.51, C134 1.51", "C134": "H139 1.08, C135 1.43, C133 1.51, Mo121 2.29", "C135": "H140 1.08, C134 1.43, C136 1.44, Mo121 2.21", "C136": "H141 1.08, C132 1.40, C135 1.44, Mo121 2.32", "H144": "Mo121 1.69", "H145": "C133 1.09"}, "bader_charges_e": {"Mo121": 1.63, "C132": -0.1, "C133": 0.1, "C134": -0.15, "C135": -0.17, "C136": -0.12, "H144": -0.25, "H145": 0.01}, "gap_eV": {"r²SCAN+rVV10": 1.16, "HSE06-D3(BJ)": 2.36}, "dipole_e_Å": 0.61}, {"state": "the surface after the step", "is": "a minimum", "lengths_Å": {"Mo121–H144": 1.69}, "bonded_neighbours_Å": {"Mo121": "H143 1.67, H144 1.69, O97 1.87, C123 2.17, C122 2.23, C124 2.25, C126 2.37, C125 2.38", "H144": "Mo121 1.69"}, "bader_charges_e": {"Mo121": 1.54, "H144": -0.32}, "gap_eV": {"r²SCAN+rVV10": 1.17, "HSE06-D3(BJ)": 2.41}, "band_edges_from_the_vacuum_eV": {"r²SCAN+rVV10": {"highest_filled": -4.21, "lowest_empty": -3.04}, "HSE06-D3(BJ)": {"highest_filled": -4.94, "lowest_empty": -2.52}}, "dipole_e_Å": -0.04, "other_bonds_since_the_reactants": "Cu89–O97 parted"}, {"state": "the leaving gas", "is": "a molecule of C₅H₆", "lengths_Å": {"H145–C133": 1.1}, "bonded_neighbours_Å": {"C132": "H137 1.08, C136 1.35, C133 1.50", "C133": "H138 1.10, H145 1.10, C134 1.50, C132 1.50", "C134": "H139 1.08, C135 1.35, C133 1.50", "C135": "H140 1.08, C134 1.35, C136 1.46", "C136": "H141 1.08, C132 1.35, C135 1.46", "H145": "C133 1.10"}, "bader_charges_e": {"C132": -0.05, "C133": 0.02, "C134": -0.05, "C135": -0.04, "C136": -0.04, "H145": 0.03}, "homo_lumo_gap_eV": {"r²SCAN+rVV10": 4.15, "HSE06-D3(BJ)": 5.0}}], "vibrations_at_its_top": {"method": "r²SCAN+rVV10, harmonic, with imaginary wavenumbers written as negative", "moving_atoms": "C5H7", "zero_point_energy_less_the_reactants_eV": 0.08, "wavenumbers_per_cm": [3206, 3193, 3181, 3173, 3161, 1865, 1662, 1543, 1377, 1367, 1301, 1272, 1236, 1128, 1067, 1040, 1021, 968, 948, 908, 891, 867, 850, 826, 818, 758, 734, 648, 588, 330, 251, 187, 110, 89, 71, -973]}, "positions_Å": {"saddle 2": "Mo121 3.36 4.27 17.67; C132 6.07 6.30 17.54; C133 4.68 6.30 17.02; C134 3.78 6.33 18.19; C135 4.60 5.77 19.22; C136 6.00 5.91 18.83; H137 6.94 6.35 16.90; H138 4.39 6.72 16.06; H139 2.92 6.97 18.28; H140 4.29 5.69 20.25; H141 6.84 5.67 19.47; H144 4.98 3.77 17.24; H145 4.91 4.87 16.91", "the surface after the step": "Mo121 2.50 1.45 17.48; H144 3.83 0.41 17.43"}}], "rates": {"about": "Rates are by transition-state theory, from each named method's energies on r²SCAN+rVV10's structures, with a value for each temperature. The spread is the range of the methods' logarithms. rev-vdW-DF2 and optB88-vdW are close kin, so their agreement shows little. Gases are ideal, with their translation, rigid rotation, symmetry number and spin. Calculated vibrations are r²SCAN+rVV10's harmonic ones, of the whole molecule and of the surface's light atoms that it engages. A small imaginary one counts as real, and any under 50 cm⁻¹ is raised to that. Every site is taken to cover 0.2 nm², to match the calculated one, to ignore its neighbours and to trap each molecule that strikes it while it's empty. Desorption follows from that by detailed balance. “At once” marks a constant over kT/h, about 10¹³ s⁻¹, where this theory fails and no spread is given. A reaction's rate is how fast an unreacted site is converted for good, if that were its only reaction. A product can fall back until its by-product leaves, or until a further step uses it up, which is assumed to take a second. Only the time that a site spends unreacted is counted, so a rate can exceed that step's. The rate includes the wait for a molecule, so it can't exceed the collisions, and methods that all reach that limit may still differ on the barrier. Tunnelling, other conformers and a weakly bound molecule's free gliding are left out, so the spread isn't the whole error. These are single steps on an ideal face, and not rates of growth.", "celsius": [150, 250, 350, 450], "gas_pressure_Pa": 10, "log10_collisions_with_a_site_per_second": [5.3, 5.2, 5.2, 5.1], "the_whole_molecule": {"vibrations": "calculated", "entropy_of_adsorption_J_per_mol_K_at_250_C_and_1_bar": -65, "desorption": {"log10_prefactor_per_second_at_250_C": 12.4, "arrhenius_activation_energy_eV_at_250_C": {"r²SCAN+rVV10": 0.0, "optB88-vdW": 0.02, "HSE06-D3(BJ)": 0.03}, "log10_rate_constant_per_second": {"r²SCAN+rVV10": [12.3, 12.3, 12.3, 12.3], "rev-vdW-DF2": [12.4, 12.4, 12.4, 12.4], "optB88-vdW": [12.1, 12.2, 12.2, 12.2], "HSE06-D3(BJ)": [12.0, 12.1, 12.2, 12.2], "spread": [0.4, 0.3, 0.2, 0.2]}}, "log10_share_of_sites_taken_if_it_did_not_react": {"r²SCAN+rVV10": [-7.0, -7.1, -7.1, -7.2], "rev-vdW-DF2": [-7.2, -7.2, -7.3, -7.2], "optB88-vdW": [-6.9, -7.0, -7.0, -7.1], "HSE06-D3(BJ)": [-6.8, -6.9, -7.0, -7.0], "spread": [0.4, 0.3, 0.3, 0.2]}}, "reactions": [{"equation": "MoH(C₅H₅)₂* + H₂ → MoH₂(C₅H₅)* + CpH", "vibrations": "calculated", "over_its_transition_state_from_the_bound_molecule": {"log10_prefactor_per_second_at_250_C": 10.2, "arrhenius_activation_energy_eV_at_250_C": {"r²SCAN+rVV10": 1.99, "rev-vdW-DF2": 1.94, "optB88-vdW": 1.99, "HSE06-D3(BJ)": 2.05}, "log10_rate_constant_per_second": {"r²SCAN+rVV10": [-13.5, -9.0, -5.9, -3.7], "rev-vdW-DF2": [-12.9, -8.5, -5.5, -3.3], "optB88-vdW": [-13.5, -9.0, -5.9, -3.7], "HSE06-D3(BJ)": [-14.2, -9.6, -6.4, -4.1], "spread": [1.3, 1.1, 0.9, 0.8]}}, "log10_reverse_rate_constant_per_second": {"r²SCAN+rVV10": [-2.0, 1.0, 3.0, 4.5], "rev-vdW-DF2": [-1.7, 1.2, 3.2, 4.6], "optB88-vdW": [-1.8, 1.1, 3.1, 4.6], "HSE06-D3(BJ)": [-2.2, 0.8, 2.8, 4.3], "spread": [0.5, 0.4, 0.4, 0.3]}, "desorption_of_its_by_product": {"log10_prefactor_per_second_at_250_C": 18.2, "arrhenius_activation_energy_eV_at_250_C": {"r²SCAN+rVV10": 1.03, "rev-vdW-DF2": 0.92, "optB88-vdW": 0.92, "HSE06-D3(BJ)": 0.82}, "log10_rate_constant_per_second": {"r²SCAN+rVV10": [6.0, 8.3, 9.9, 11.0], "rev-vdW-DF2": [7.3, 9.4, 10.8, 11.8], "optB88-vdW": [7.2, 9.3, 10.7, 11.7], "HSE06-D3(BJ)": [8.4, 10.3, 11.6, 12.5], "spread": [2.4, 2.0, 1.7, 1.5]}}, "log10_chance_that_a_colliding_molecule_reacts_before_it_leaves": {"r²SCAN+rVV10": [-25.8, -21.3, -18.2, -16.0], "rev-vdW-DF2": [-25.3, -20.9, -17.9, -15.7], "optB88-vdW": [-25.7, -21.2, -18.1, -15.9], "HSE06-D3(BJ)": [-26.3, -21.7, -18.6, -16.3], "spread": [1.0, 0.8, 0.7, 0.6]}, "log10_rate_per_site_per_second": {"r²SCAN+rVV10": [-20.5, -16.1, -13.1, -10.9], "rev-vdW-DF2": [-20.1, -15.7, -12.7, -10.6], "optB88-vdW": [-20.4, -16.0, -13.0, -10.8], "HSE06-D3(BJ)": [-21.0, -16.5, -13.4, -11.1], "spread": [0.9, 0.8, 0.7, 0.5]}}]}, "notes_on_the_results": {"doubts": ["The fragment is taken as given. By r²SCAN+rVV10 at 250 °C and 10 Pa it forms at 10^-6.6 s⁻¹ for each site, and falls back at 10^-0.7 s⁻¹."]}, "run_times": ["r²SCAN+rVV10 relaxation, with the learned potential PET-MAD choosing the steps, 6 runs (134 to 145 atoms): 103 to 1,191 s each on 16 vCPUs (AMD EPYC, Intel Xeon).", "r²SCAN+rVV10 single point, with a search for lower electronic states, 11 runs (134 to 145 atoms): 163 to 1,552 s each on 16 vCPUs (AMD EPYC, Intel Xeon).", "r²SCAN+rVV10 relaxation of a molecule in the DFT code, with the learned potential PET-MAD choosing the steps, 2 runs (2 to 11 atoms): 13 to 69 s each on 8 vCPUs (AMD EPYC, Intel Xeon).", "r²SCAN+rVV10 single point of a molecule in the DFT code, with a search for lower electronic states, 2 runs (2 to 11 atoms): 18 to 106 s each on 8 vCPUs (AMD EPYC, Intel Xeon).", "search for the step's paths with the learned potential PET-MAD and D3(BJ) (145 atoms): 6,556 s on 16 vCPUs (AMD EPYC).", "first guesses at the step's saddles with the learned potential PET-MAD and D3(BJ) (145 atoms): 491 s on 16 vCPUs (Intel Xeon).", "searches for saddles and their ends with a learned potential, and not DFT, 3 runs (145 atoms): 57 to 667 s each on one shared H100.", "turning groups about their bonds, with no energies: 4 s on 4 vCPUs (AMD EPYC).", "checks of the proposed structures with the learned potential PET-MAD and D3(BJ) (145 atoms): 426 s on 8 vCPUs (AMD EPYC).", "r²SCAN+rVV10 search for saddles and their ends in the DFT code, with the learned potential PET-MAD choosing the steps (145 atoms): 7,368 s on 32 vCPUs (Intel Xeon).", "anneals by molecular dynamics, and relaxations with a learned potential, and not DFT (134 atoms): 37 s on one shared H100.", "rev-vdW-DF2 single point of a molecule in the DFT code, with a search for lower electronic states, 2 runs (2 to 11 atoms): 10 to 25 s each on 8 vCPUs (AMD EPYC, Intel Xeon).", "optB88-vdW single point of a molecule in the DFT code, with a search for lower electronic states, 2 runs (2 to 11 atoms): 10 to 37 s each on 8 vCPUs (AMD EPYC).", "HSE06-D3(BJ) single point of a molecule in the DFT code, with a search for lower electronic states, 2 runs (2 to 11 atoms): 9 to 46 s each on 8 vCPUs (AMD EPYC).", "rev-vdW-DF2 single point, with a search for lower electronic states (143 atoms): 102 s on 16 vCPUs (AMD EPYC).", "optB88-vdW single point, with a search for lower electronic states (143 atoms): 130 s on 16 vCPUs (AMD EPYC).", "HSE06-D3(BJ) single point, with a search for lower electronic states (143 atoms): 1,935 s on 16 vCPUs (Intel Xeon).", "rev-vdW-DF2 single points on 5 structures in the DFT code, with a search for lower electronic states (145 atoms): 878 s on 16 vCPUs (AMD EPYC).", "optB88-vdW single points on 5 structures in the DFT code, with a search for lower electronic states (145 atoms): 462 s on 16 vCPUs (AMD EPYC).", "HSE06-D3(BJ) single points on 5 structures in the DFT code, with a search for lower electronic states (145 atoms): 13,277 s on 16 vCPUs (Intel Xeon).", "r²SCAN+rVV10 force constants by finite differences in the DFT code, 5 runs (134 to 145 atoms): 226 to 3,628 s each on 16 vCPUs (Intel Xeon).", "r²SCAN+rVV10 force constants by finite differences in the DFT code, 2 runs (2 to 11 atoms): 25 to 435 s each on 8 vCPUs (AMD EPYC)."]}